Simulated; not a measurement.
{"molecule": "Sc(SH)", "what": "The cross section and rate for the ionisation of (sulfanyl)scandium by electrons, with its polarisability, in the gas", "formula": "HSSc", "ligands": {"SH": "sulfanyl"}, "about": "Each species is calculated as one molecule in vacuum, in its lowest form found. Molecules are chosen to fill series, and some have never been made.", "series": ["The ions of M(SH), in the gas", "The ions of ScX, in the gas", "The ions of Sc(SH)ₙ, in the gas"], "method": {"structure": "The lowest form found of the neutral, a singlet, from starts that the learned potential OrbMol-v2 proposed. It was relaxed in ωB97X-D3(BJ), in PySCF.", "cross_section": "The binary-encounter-Bethe (BEB) model of Kim and Rudd (Phys. Rev. A 50, 3954), a formula with no fitted constant, on the binding and kinetic energies of Hartree–Fock orbitals from PySCF 2.15.1. Those are in def2-TZVP. The level with the largest share (71%) of the orbital that ωB97X-D3(BJ)'s ion lacks is moved to ωB97M-V's vertical ionisation energy, as is any that lies above that, and the others keep Hartree–Fock's energies, which are often too deep. The rates depend strongly on those levels, so they're rougher than the peak. It's the total over all the ions that a collision gives, but leaves out excitation followed by autoionisation. Orbitals of like energies are listed together. Atoms beyond Ne have that basis uncontracted, and SBKJC core potentials, after Huo and Kim (Chem. Phys. Lett. 319, 576). Ionisation from those cores is left out.", "on_G₀W₀'s_levels": "The same sum, on ωB97X-D3(BJ)'s orbitals in that basis, with their binding energies from PySCF's G₀W₀ (density-fitted, by analytic continuation), and with no level moved. Each estimates a band of the photoelectron spectrum, without spin–orbit coupling, though beyond about 20 eV a real band often breaks up into satellites. Levels that DFT puts deeper than 40 eV only keep DFT's energies, and are marked so. A level's make-up is Löwdin's, in the free atoms' orbitals. Each spin has levels of its own, which only roughly stand for the ion's multiplets.", "dipole_and_polarisability": "ωB97M-V without its VV10 term, in PySCF, with all electrons in x2c-TZVPPall and diffuse functions. The polarisability is the electronic part alone, from the dipole in small static fields."}, "checks_against_measurements": ["On 1 measured peak cross section of a transition metal's compound, BEB on Hartree–Fock's levels is off by 0.30 Å² (2.0%), but that is too few to judge. BEB on G₀W₀'s levels is off by 9.7%.", "The rates, and the cross sections away from the peak, aren't checked.", "On 23 measured first photoelectron bands of transition metals' compounds (mostly closed shells), G₀W₀ is off by a mean of 0.25 eV (2.6%) and at most 0.7 eV, which passes the limit of 5% that was set beforehand. Their deeper levels aren't checked.", "On 16 measured polarisabilities (of hydrides, halides, three metallocenes and OsO4), ωB97M-V is off by a mean of 0.31 Å³ (3.6%), which passes the limit of 6% that was set beforehand, as do its trends. It had no case like this one, so this counts as unchecked."], "doubts": ["Some of these results are doubtful; see the notes after them."], "vertical_ionisation_energy_eV": {"ωB97M-V": 6.32, "PBE0-D3(BJ)": 6.25, "r²SCAN-D4": 6.24, "B2GP-PLYP-D3(BJ)": 6.35, "CCSD(T)": 6.49}, "Hartree–Fock_orbitals_[binding_eV,kinetic_eV,electrons]": [[6.0, 8.0, 1, "moved to the ionisation energy"], [8.9, 73.7, 1], [9.7, 17.2, 2], [10.5, 24.1, 1], [10.7, 20.5, 1], [13.9, 18.3, 2], [24.8, 12.7, 2], [41.2, 56.4, 1], [42.4, 56.1, 2], [43.4, 56.4, 2], [44.3, 55.9, 1], [70.4, 32.1, 2]], "BEB_cross_section_Å²": {"8 eV": 0.692, "10 eV": 1.51, "12 eV": 2.72, "15 eV": 4.37, "20 eV": 6.41, "30 eV": 8.35, "50 eV": 9.2, "70 eV": 8.96, "100 eV": 8.22, "200 eV": 6.08, "500 eV": 3.42, "1000 eV": 2.04}, "its_peak": {"eV": 52, "Å²": 9.2}, "BEB_rate_coefficient_for_Maxwellian_electrons_m³_per_s": {"kT = 2 eV": {"with_the_methods'_highest_and_lowest_ionisation_energies": [1.7e-15, 1.9e-15]}, "kT = 3 eV": {"with_the_methods'_highest_and_lowest_ionisation_energies": [7.4e-15, 8.2e-15]}, "kT = 5 eV": {"with_the_methods'_highest_and_lowest_ionisation_energies": [2.9e-14, 3.1e-14]}, "kT = 10 eV": {"with_the_methods'_highest_and_lowest_ionisation_energies": [9.8e-14]}}, "on_G₀W₀'s_levels": {"G₀W₀_levels_[binding_eV,kinetic_eV,electrons,make-up]": [[6.4, 27.1, 1, "67% Sc 4s, 25% Sc 3d"], [6.5, 38.3, 1, "53% Sc 4s, 38% Sc 3d"], [9.4, 18.6, 2, "89% S 3p"], [10.2, 23.7, 2, "86% S 3p"], [13.3, 18.7, 2, "57% S 3p, 25% H 1s"], [21.2, 12.9, 2, "71% S 3s"], [38.9, 56.5, 6, "100% Sc 3p"], [62.0, 32.2, 2, "99% Sc 3s", "DFT's"]], "BEB_cross_section_Å²": {"8 eV": 0.621, "10 eV": 1.46, "12 eV": 2.74, "15 eV": 4.49, "20 eV": 6.64, "30 eV": 8.93, "50 eV": 10.1, "70 eV": 9.89, "100 eV": 9.12, "200 eV": 6.76, "500 eV": 3.79, "1000 eV": 2.26}, "its_peak": {"eV": 54, "Å²": 10.1}, "BEB_rate_coefficient_for_Maxwellian_electrons_m³_per_s": {"kT = 5 eV": 3.1e-14, "kT = 10 eV": 1.1e-13}}, "in_ωB97M-V": {"dipole_moment_D": 3.3, "mean_polarisability_Å³": 17.6}, "atoms_in_ωB97X-D3(BJ)_Å": "Sc 0.000 0.000 0.000; S -1.318 1.292 -1.465; H -0.211 1.871 -1.976", "notes_on_the_results": {"doubts": ["Hartree–Fock's electronic state is only partly like DFT's, so the sum on its levels is rougher than usual.", "The methods disagree on the spin of Sc(SH): the triplet is lower in PBE0-D3(BJ) and r²SCAN-D4, by up to 0.03 eV. The relaxed Sc(SH) is taken as the singlet in every method.", "In ωB97M-V, Sc(SH) is a mixture of spins (⟨S²⟩ is 0.35, against 0.00 for a pure singlet), and no energy is corrected for that."]}, "run_times": ["ωB97X-D3(BJ) relaxations of a neutral species, with its vibrations, and its single points in four functionals and with spin–orbit coupling, and its ions at that structure, its Hartree–Fock orbitals and its dipole in small fields, in PySCF (3 atoms): 323 s on 4 vCPUs (AMD EPYC).", "ωB97X-D3(BJ) single points of a neutral and its cation, with the neutral's Hartree–Fock orbitals and G0W0 levels, in PySCF (3 atoms): 34 s on 4 vCPUs (AMD EPYC)."]}